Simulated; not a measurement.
{"formula": "NaCdIn2", "space_group": "Cmcm", "property": "Bader charges", "method": {"name": "r²SCAN, with Bader's analysis of the density", "program": "our DFT code", "known_error": "In our tests on over 100 crystals, our DFT code's and VASP's mean charges of an element differed by 0.01 e in the median, and by about 0.3 e at most, in perchlorates, where our DFT code's match a calculation with all the electrons."}, "notes": ["A Bader charge is not an oxidation state: in a salt it's usually smaller, and in an alloy it also counts how the atoms share the space.", "Our own script averages the atoms' charges, and gives any maximum of the density on a bond between two like atoms of a non-metal or metalloid to those atoms.", "Electrons between the atoms, as in an electride, count as an atom's unless the density has a maximum there."], "values": {"mean_charges_e": {"Na": 0.82, "Cd": -0.38, "In": -0.22}, "mean_basin_volumes_Å3": {"Na": 10.4, "Cd": 28.1, "In": 32.0}}, "structure": {"cell": {"a": 4.809, "b": 11.104, "c": 7.685}, "sites": [["Na", "4c", 0, 0.0767, 0.25], ["Cd", "4c", 0, 0.7886, 0.25], ["In", "8f", 0, 0.3708, 0.0526]], "relaxed_in": "r²SCAN", "starting_structure": "a calculated one from the Alexandria database"}, "ground_state": {"method": "r²SCAN", "program": "our DFT code", "energy_above_hull_meV_per_atom": 0, "magnetic_order": "none"}, "run_times": {"this_property": ["Our DFT code, r²SCAN single point with Bader charges (8 atoms, 540 k-points): 24 s on 4 vCPUs (AMD EPYC)."]}}